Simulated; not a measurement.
{"formula": "Tl2VBr4Cl2", "space_group": "C2/m", "property": "refractive index and optical absorption", "method": {"name": "r²SCAN+U+rVV10 by independent particles, moved to HSE06's gap, without excitons, local fields, phonons or spin–orbit coupling", "program": "dft", "known_error": "We have no test on magnets, and in our tests on 54 other crystals with direct gaps over 1.2 eV, it missed the refractive index measured below the gap by 3% on average."}, "notes": ["HSE06 can hold up moments and open a false gap in a compound that is really a metal, as many with one d electron or a mixed valence are.", "The onsets share the error of HSE06's gap. In our tests on 44 magnetic insulators of 3d metals, HSE06 missed the measured gap, mostly an edge of absorption, by 0.7 eV on average, and was usually too wide.", "The remaining notes are on the crystal's structure and ground state.", "In our tests on five chlorides and bromides, the gap in r²SCAN with a U was up to 1.5 eV too narrow.", "r²SCAN+U+rVV10 can choose the wrong magnetic order, or give one to a crystal that really has none.", "A U can give moments to a compound with one d electron that really has none, as it does the metal SrVO₃, and VO₂, whose ions really pair."], "caution": "Some of these results are doubtful; see the notes after them.", "structure": {"cell": {"a": 11.654, "b": 7.272, "c": 5.897, "beta": 94.21}, "sites": [["Tl", "4i", 0.3499, 0, 0.7389], ["V", "2a", 0, 0, 0], ["Br", "8j", 0.1046, 0.2479, 0.7969], ["Cl", "4i", 0.1399, 0, 0.2793]], "relaxed_in": "r²SCAN+U+rVV10 (U = 1 eV on V)", "starting_structure": "a calculated one from the Alexandria database"}, "values": {"refractive_index_at_long_wavelengths": 2.38, "electronic_permittivity": 5.66, "refractive_index_at_589_nm": 2.96, "refractive_index_at_589_nm_by_polarisation": {"at 44° from a": 2.74, "at 21° from b": 2.87, "at 42° from c": 3.26}, "birefringence_at_long_wavelengths": 0.149, "birefringence_at_589_nm": 0.525, "abbe_number": null, "onset_of_direct_absorption_at_1_per_μm_eV": 1.89, "onset_above_band_gap_eV": 0.14, "onset_of_direct_absorption_at_10_per_μm_eV": 2.15, "direct_absorption_at_589_nm_per_μm": 7.7, "efficiency_of_an_ideal_solar_cell_0.5_μm_thick_by_direct_absorption_percent": 22.8}, "ground_state": {"method": "r²SCAN+U+rVV10", "program": "dft", "energy_above_hull_meV_per_atom": 39, "magnetic_order": "antiferromagnetic", "kind_of_order_is_decided_in_this_method": false}, "notes_on_the_results": {"notes": ["Every transition is moved up by 0.95 eV, which makes the least direct gap 1.87 eV, as in HSE06. The band gap in HSE06 is 1.75 eV, and without phonons nothing is absorbed between the two.", "The transition across r²SCAN+U+rVV10's least direct gap is forbidden or nearly so: its Kane energy 2|p|²/m is under 0.01 eV. The first transition at that point whose mean Kane energy is 1 eV or more lies 2.40 eV higher.", "Some polarisation reaches 1 per μm at 1.87 eV, and at 2.00 eV all of them do, a spread of 0.14 eV. The first polarisation lies at 35° from b and the last at 21° from a, 80° apart.", "Up to 9 eV, the mean ε₂, smoothed by 0.1 eV, has peaks of 4.2 at 2.5 eV, 3.0 at 3.5 eV, 4.4 at 4.3 eV and 7.3 at 6.7 eV.", "Light of 589 nm lies above the direct gap, so the index there is the real part of a complex one, which we haven't tested and which can change fast with the wavelength. The mean index doesn't rise from 656 nm to 486, where it is 2.84 and 2.48, so it has no Abbe number.", "Sunlight (AM1.5G) offers 21.1 mA/cm² above the band gap of 1.75 eV, of which a film 500 nm thick on a mirror, with no reflection at its front, absorbs 17.2 by direct transitions. With only the radiative loss of a perfect absorber with that gap, a film's efficiency would be 22.8%. That is as uncertain as the absorption near the edge.", "The shift exceeds the gap that it corrects, so the strength of the absorption near the edge is uncertain. Where that absorption is strong, the index is uncertain too, even at long wavelengths. In a magnet one shift for all transitions is crude, and those within an ion's own shell, which colour many such crystals, are missing. If p, d or f levels of Tl form a band edge, spin–orbit coupling mixes them, which can brighten a weak or forbidden transition, though not one that parity forbids, and can shrink the spread between polarisations.", "The remaining notes are on the crystal's structure and ground state.", "The crystal's strongest bonds, judged by their lengths, formed layers before its relaxation, and now form a three-dimensional network.", "The magnetic order is undecided, since the lowest states are too close to rank with confidence.", "The gap depends on the order: in r²SCAN+U+rVV10 and on the same k-points, another state, with a net moment of 1.0 μB per formula unit, has a gap that is 0.15 eV narrower."]}, "run_times": {"this_property": ["HSE06 single point with band energies (18 atoms, 18 k-points, bands at 10 k-points, spin-polarised): 50 s on 16 vCPUs (AMD EPYC).", "r²SCAN+U+rVV10 single point with independent-particle optics (18 atoms, 120 k-points, 60-point k-mesh for the optics, 180 bands, k·p interpolation between the k-points, spin-polarised): 2.8 min on 16 vCPUs (Intel Xeon).", "r²SCAN+U+rVV10 single point with independent-particle optics (18 atoms, 120 k-points, 1 k-point for the optics, 38 empty bands, spin-polarised): 1.9 min on 16 vCPUs (Intel Xeon).", "Together these used 89 vCPU-minutes."]}}